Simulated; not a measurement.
{"material": "GaSb/MgS₀.₅Te₀.₅ on GaSb(110)", "family": "junctions between semiconductors of different families", "design": {"substrate": "GaSb", "face": "110", "first": "GaSb", "second": "MgS0.5Te0.5"}, "junction": "GaSb/MgS₀.₅Te₀.₅ on GaSb(110)", "substrate": "GaSb", "face": "110", "method": "VASP. Each layer is strained to the substrate's lattice and relaxed in r²SCAN+rVV10. Its band edges are HSE06's, plus the shift that spin–orbit coupling gives the valence edge in r²SCAN. A superlattice of the two, relaxed in r²SCAN, lines them up. An alloy's conduction edge is the centre of its lowest unfolded valley. Its valence edge comes from the centre of its cell's three top levels, split again by the standard three-band formula, with its parents' calculated splitting under this strain and the cell's own strength of spin–orbit coupling.", "check_against_measurements": {"summary": "Against 14 measured junctions between families, the barrier for holes missed by 0.38 eV on average and by up to 0.75. Ten have germanium or its tin alloy as one side, six of them from one laboratory, and all ten steps came out too large in size. Only two join a III–V to a II–VI, and both came out about 0.2 eV too small. The other two, with silicon and copper chloride, came out 0.6 eV too small, and silicon-rich layers were left out of these rules after that was seen. Ten were measured on (001), where the offset depends on the interface's make-up, and all were calculated on (110). Barriers for electrons missed by 0.34 on average, their changes were no better than predicting none, and the gaps weren't scored.", "properties": {"barrier for holes": {"bar": "missed, with values 0.38 eV off on average against a bar of 0.34, though its error in a change is 0.17 where predicting no change has 0.49", "least_change_taken_as_resolved": "0.65 eV"}}, "failed": {"barrier for electrons": "an error in a change of 0.34 eV, against a bar of 0.17 and 0.33 for predicting no change"}}, "limits": "The atoms are at rest and the interfaces abrupt. Each layer is taken as coherent and uniform, whether or not it could be grown so. This method's gaps are mostly too small, by up to about 0.3 eV in cubic III–V compounds, 0.5 in cubic II–VI ones and 0.9 in ZnO, so it can close a narrow gap that is really open. Real interfaces between families mix and dope each other, which is left out. Against the centre of the top levels in cells of 256 atoms, in r²SCAN without spin–orbit coupling, an alloy's valence edge was mostly within 0.04 eV, but up to 0.12 too low in alloys of very unlike anions, whose highest, partly localised level lay up to 0.18 above it. The small cell also mixes the valleys, so the conduction edge can lie 0.3 eV above the cell's lowest level, and is then uncertain by about 0.1.", "definition": "A barrier is the step in energy that a carrier meets in passing from the first layer into the second, as the mean of the superlattice's two interfaces. For electrons it is the second layer's conduction edge less the first's, and for holes the first layer's valence edge less the second's.", "barriers_eV": {"HSE06": {"electrons": 0.469, "holes": 1.576}, "HSE06 with spin–orbit coupling": {"electrons": 0.469, "holes": 1.671}}, "alignment_as_calculated": "of type I, with both carriers in the first layer, though its smaller barrier is near enough to zero for the method's error to change the type", "first_layer": {"material": "GaSb", "cell": "four atoms", "unstrained_a_by_Vegards_law_A": 6.109, "mean_strain_in_plane_percent": 0.0, "strain_along_growth_axis_percent": 0.0, "mean_tensile_stress_in_plane_GPa": -0.1, "mean_bond_lengths_A": {"Ga–Sb": 2.645}, "band_gap_eV": {"HSE06": 0.815, "HSE06 with spin–orbit coupling": 0.593}, "HSE06_valleys_above_conduction_edge_eV": {"Γ": [-0.0], "L": [0.19, 0.19, 0.19, 0.19], "Δ": [0.55, 0.55, 0.55], "X": [0.6, 0.6, 0.6]}, "r2SCAN_splitting_of_top_two_valence_bands_eV": 0.0, "structure_before_relaxing": {"cell_A": [[4.32, 0.0, 0.0], [0.0, 6.109, 0.0], [0.0, 0.0, 4.32]], "symbols": ["Ga", "Sb", "Ga", "Sb"], "positions_A": [[0.0, 0.0, 1.08], [0.0, 1.527, 3.24], [2.16, 3.054, 3.24], [2.16, 4.582, 1.08]]}, "structure_after_relaxing": {"cell_A": [[4.32, 0.0, 0.0], [0.0, 6.109, 0.0], [0.0, 0.0, 4.32]], "symbols": ["Ga", "Sb", "Ga", "Sb"], "positions_A": [[0.0, 0.0, 1.08], [0.0, 1.527, 3.24], [2.16, 3.054, 3.24], [2.16, 4.582, 1.08]]}}, "second_layer": {"material": "MgS0.5Te0.5", "cell": "one special quasirandom structure of 32 atoms", "unstrained_a_by_Vegards_law_A": 6.049, "mean_strain_in_plane_percent": 0.99, "strain_along_growth_axis_percent": -1.0, "mean_tensile_stress_in_plane_GPa": 1.1, "mean_bond_lengths_A": {"Mg–S": 2.496, "Mg–Te": 2.778}, "band_gap_eV": {"HSE06": 2.86, "HSE06 with spin–orbit coupling": 2.733}, "HSE06_valleys_above_conduction_edge_eV": {"Γ": [0.0], "X": [0.45, 0.45, 0.43], "Δ": [0.63, 0.63, 0.58], "L": [1.22, 1.22, 1.31, 1.31]}, "splitting_of_top_two_valence_bands_from_its_parents_under_this_strain_eV": 0.067, "small_cells_own_highest_level_above_the_valence_edge_eV": 0.069, "structure_before_relaxing": {"cell_A": [[8.639, 0.0, 0.0], [0.0, 12.218, 0.0], [0.0, 0.0, 8.504]], "symbols": ["Mg", "S", "Mg", "S", "Mg", "S", "Mg", "S", "Mg", "Te", "Mg", "S", "Mg", "S", "Mg", "Te", "Mg", "Te", "Mg", "S", "Mg", "S", "Mg", "Te", "Mg", "Te", "Mg", "Te", "Mg", "Te", "Mg", "Te"], "positions_A": [[0.0, 0.0, 1.063], [0.0, 1.527, 3.189], [2.16, 3.054, 3.189], [2.16, 4.582, 1.063], [0.0, 0.0, 5.315], [0.0, 1.527, 7.441], [2.16, 3.054, 7.441], [2.16, 4.582, 5.315], [0.0, 6.109, 1.063], [0.0, 7.636, 3.189], [2.16, 9.164, 3.189], [2.16, 10.691, 1.063], [0.0, 6.109, 5.315], [0.0, 7.636, 7.441], [2.16, 9.164, 7.441], [2.16, 10.691, 5.315], [4.32, 0.0, 1.063], [4.32, 1.527, 3.189], [6.48, 3.054, 3.189], [6.48, 4.582, 1.063], [4.32, 0.0, 5.315], [4.32, 1.527, 7.441], [6.48, 3.054, 7.441], [6.48, 4.582, 5.315], [4.32, 6.109, 1.063], [4.32, 7.636, 3.189], [6.48, 9.164, 3.189], [6.48, 10.691, 1.063], [4.32, 6.109, 5.315], [4.32, 7.636, 7.441], [6.48, 9.164, 7.441], [6.48, 10.691, 5.315]]}, "structure_after_relaxing": {"cell_A": [[8.639, 0.0, 0.0], [0.0, 12.218, 0.0], [0.0, 0.0, 8.469]], "symbols": ["Mg", "S", "Mg", "S", "Mg", "S", "Mg", "S", "Mg", "Te", "Mg", "S", "Mg", "S", "Mg", "Te", "Mg", "Te", "Mg", "S", "Mg", "S", "Mg", "Te", "Mg", "Te", "Mg", "Te", "Mg", "Te", "Mg", "Te"], "positions_A": [[0.19, 0.2, 1.049], [0.071, 1.643, 3.11], [1.958, 3.246, 3.16], [2.093, 4.487, 0.994], [0.01, 0.414, 5.305], [0.057, 1.644, 7.483], [2.133, 3.037, 7.436], [2.061, 4.453, 5.361], [0.002, 5.872, 0.869], [0.089, 7.531, 3.112], [2.186, 9.361, 2.991], [2.105, 10.813, 0.991], [0.179, 6.076, 5.477], [0.062, 7.525, 7.473], [1.961, 9.144, 7.61], [2.106, 10.808, 5.365], [4.138, 0.02, 0.844], [4.255, 1.666, 3.092], [6.68, 3.034, 2.978], [6.547, 4.476, 0.99], [4.315, 0.247, 5.477], [4.26, 1.676, 7.478], [6.495, 2.864, 7.593], [6.531, 4.481, 5.342], [4.321, 5.679, 1.057], [4.267, 7.517, 3.131], [6.495, 9.143, 3.186], [6.538, 10.815, 0.998], [4.09, 5.85, 5.314], [4.261, 7.546, 7.475], [6.679, 8.955, 7.409], [6.538, 10.83, 5.358]]}}, "superlattice_before_relaxing": {"cell_A": [[8.639, 0.0, 0.0], [0.0, 12.218, 0.0], [0.0, 0.0, 34.218]], "symbols": ["Ga", "Sb", "Ga", "Sb", "Ga", "Sb", "Ga", "Sb", "Ga", "Sb", "Ga", "Sb", "Ga", "Sb", "Ga", "Sb", "Ga", "Sb", "Ga", "Sb", "Ga", "Sb", "Ga", "Sb", "Ga", "Sb", "Ga", "Sb", "Ga", "Sb", "Ga", "Sb", "Ga", "Sb", "Ga", "Sb", "Ga", "Sb", "Ga", "Sb", "Ga", "Sb", "Ga", "Sb", "Ga", "Sb", "Ga", "Sb", "Ga", "Sb", "Ga", "Sb", "Ga", "Sb", "Ga", "Sb", "Ga", "Sb", "Ga", "Sb", "Ga", "Sb", "Ga", "Sb", "Mg", "S", "Mg", "S", "Mg", "S", "Mg", "S", "Mg", "Te", "Mg", "S", "Mg", "S", "Mg", "Te", "Mg", "Te", "Mg", "S", "Mg", "S", "Mg", "Te", "Mg", "Te", "Mg", "Te", "Mg", "Te", "Mg", "Te", "Mg", "S", "Mg", "S", "Mg", "S", "Mg", "S", "Mg", "Te", "Mg", "S", "Mg", "S", "Mg", "Te", "Mg", "Te", "Mg", "S", "Mg", "S", "Mg", "Te", "Mg", "Te", "Mg", "Te", "Mg", "Te", "Mg", "Te"], "positions_A": [[0.0, -0.0, 1.08], [0.0, 1.527, 3.24], [2.16, 3.054, 3.24], [2.16, 4.582, 1.08], [0.0, -0.0, 5.4], [0.0, 1.527, 7.56], [2.16, 3.054, 7.56], [2.16, 4.582, 5.4], [0.0, -0.0, 9.719], [0.0, 1.527, 11.879], [2.16, 3.054, 11.879], [2.16, 4.582, 9.719], [0.0, -0.0, 14.039], [0.0, 1.527, 16.199], [2.16, 3.054, 16.199], [2.16, 4.582, 14.039], [0.0, 6.109, 1.08], [0.0, 7.636, 3.24], [2.16, 9.164, 3.24], [2.16, 10.691, 1.08], [0.0, 6.109, 5.4], [0.0, 7.636, 7.56], [2.16, 9.164, 7.56], [2.16, 10.691, 5.4], [0.0, 6.109, 9.719], [0.0, 7.636, 11.879], [2.16, 9.164, 11.879], [2.16, 10.691, 9.719], [0.0, 6.109, 14.039], [0.0, 7.636, 16.199], [2.16, 9.164, 16.199], [2.16, 10.691, 14.039], [4.32, -0.0, 1.08], [4.32, 1.527, 3.24], [6.48, 3.054, 3.24], [6.48, 4.582, 1.08], [4.32, -0.0, 5.4], [4.32, 1.527, 7.56], [6.48, 3.054, 7.56], [6.48, 4.582, 5.4], [4.32, -0.0, 9.719], [4.32, 1.527, 11.879], [6.48, 3.054, 11.879], [6.48, 4.582, 9.719], [4.32, -0.0, 14.039], [4.32, 1.527, 16.199], [6.48, 3.054, 16.199], [6.48, 4.582, 14.039], [4.32, 6.109, 1.08], [4.32, 7.636, 3.24], [6.48, 9.164, 3.24], [6.48, 10.691, 1.08], [4.32, 6.109, 5.4], [4.32, 7.636, 7.56], [6.48, 9.164, 7.56], [6.48, 10.691, 5.4], [4.32, 6.109, 9.719], [4.32, 7.636, 11.879], [6.48, 9.164, 11.879], [6.48, 10.691, 9.719], [4.32, 6.109, 14.039], [4.32, 7.636, 16.199], [6.48, 9.164, 16.199], [6.48, 10.691, 14.039], [0.19, 0.2, 18.328], [0.071, 1.643, 20.388], [1.958, 3.246, 20.439], [2.093, 4.487, 18.273], [0.01, 0.414, 22.583], [0.057, 1.644, 24.762], [2.133, 3.037, 24.715], [2.061, 4.453, 22.64], [0.002, 5.872, 18.147], [0.089, 7.531, 20.391], [2.186, 9.361, 20.27], [2.105, 10.813, 18.27], [0.179, 6.076, 22.756], [0.062, 7.525, 24.752], [1.961, 9.144, 24.889], [2.106, 10.808, 22.644], [4.138, 0.02, 18.123], [4.255, 1.666, 20.371], [6.68, 3.034, 20.257], [6.547, 4.476, 18.269], [4.315, 0.247, 22.756], [4.26, 1.676, 24.757], [6.495, 2.864, 24.871], [6.531, 4.481, 22.621], [4.321, 5.679, 18.336], [4.267, 7.517, 20.41], [6.495, 9.143, 20.464], [6.538, 10.815, 18.277], [4.09, 5.85, 22.593], [4.261, 7.546, 24.754], [6.679, 8.955, 24.688], [6.538, 10.83, 22.637], [0.19, 0.2, 26.798], [0.071, 1.643, 28.858], [1.958, 3.246, 28.908], [2.093, 4.487, 26.742], [0.01, 0.414, 31.053], [0.057, 1.644, 33.232], [2.133, 3.037, 33.185], [2.061, 4.453, 31.109], [0.002, 5.872, 26.617], [0.089, 7.531, 28.861], [2.186, 9.361, 28.74], [2.105, 10.813, 26.74], [0.179, 6.076, 31.225], [0.062, 7.525, 33.222], [1.961, 9.144, 33.359], [2.106, 10.808, 31.113], [4.138, 0.02, 26.593], [4.255, 1.666, 28.841], [6.68, 3.034, 28.726], [6.547, 4.476, 26.739], [4.315, 0.247, 31.226], [4.26, 1.676, 33.226], [6.495, 2.864, 33.341], [6.531, 4.481, 31.091], [4.321, 5.679, 26.805], [4.267, 7.517, 28.88], [6.495, 9.143, 28.934], [6.538, 10.815, 26.746], [4.09, 5.85, 31.062], [4.261, 7.546, 33.224], [6.679, 8.955, 33.158], [6.538, 10.83, 31.107]]}, "superlattice_after_relaxing": {"cell_A": [[8.639, 0.0, 0.0], [0.0, 12.218, 0.0], [0.0, 0.0, 34.218]], "symbols": ["Ga", "Sb", "Ga", "Sb", "Ga", "Sb", "Ga", "Sb", "Ga", "Sb", "Ga", "Sb", "Ga", "Sb", "Ga", "Sb", "Ga", "Sb", "Ga", "Sb", "Ga", "Sb", "Ga", "Sb", "Ga", "Sb", "Ga", "Sb", "Ga", "Sb", "Ga", "Sb", "Ga", "Sb", "Ga", "Sb", "Ga", "Sb", "Ga", "Sb", "Ga", "Sb", "Ga", "Sb", "Ga", "Sb", "Ga", "Sb", "Ga", "Sb", "Ga", "Sb", "Ga", "Sb", "Ga", "Sb", "Ga", "Sb", "Ga", "Sb", "Ga", "Sb", "Ga", "Sb", "Mg", "S", "Mg", "S", "Mg", "S", "Mg", "S", "Mg", "Te", "Mg", "S", "Mg", "S", "Mg", "Te", "Mg", "Te", "Mg", "S", "Mg", "S", "Mg", "Te", "Mg", "Te", "Mg", "Te", "Mg", "Te", "Mg", "Te", "Mg", "S", "Mg", "S", "Mg", "S", "Mg", "S", "Mg", "Te", "Mg", "S", "Mg", "S", "Mg", "Te", "Mg", "Te", "Mg", "S", "Mg", "S", "Mg", "Te", "Mg", "Te", "Mg", "Te", "Mg", "Te", "Mg", "Te"], "positions_A": [[0.01, 0.148, 1.066], [-0.004, 1.718, 3.213], [2.147, 3.247, 3.25], [2.151, 4.65, 1.031], [0.002, 0.175, 5.372], [0.004, 1.721, 7.534], [2.159, 3.257, 7.568], [2.163, 4.782, 5.402], [0.002, 0.202, 9.706], [-0.002, 1.705, 11.891], [2.159, 3.23, 11.915], [2.157, 4.764, 9.745], [0.002, 0.197, 14.07], [0.024, 1.644, 16.28], [2.15, 3.184, 16.18], [2.164, 4.789, 14.062], [0.008, 6.187, 1.117], [-0.003, 7.854, 3.185], [2.16, 9.391, 3.237], [2.143, 10.829, 1.024], [0.001, 6.31, 5.354], [0.004, 7.826, 7.53], [2.161, 9.356, 7.588], [2.166, 10.876, 5.421], [0.003, 6.301, 9.693], [-0.001, 7.838, 11.844], [2.164, 9.358, 11.916], [2.16, 10.889, 9.747], [0.01, 6.321, 13.997], [0.009, 7.708, 16.225], [2.15, 9.254, 16.195], [2.167, 10.885, 14.095], [4.309, 0.12, 1.065], [4.324, 1.726, 3.192], [6.492, 3.263, 3.286], [6.494, 4.652, 1.066], [4.32, 0.195, 5.361], [4.319, 1.727, 7.527], [6.484, 3.25, 7.588], [6.478, 4.785, 5.435], [4.32, 0.198, 9.688], [4.325, 1.713, 11.856], [6.484, 3.245, 11.93], [6.485, 4.767, 9.756], [4.319, 0.22, 14.031], [4.304, 1.666, 16.232], [6.497, 3.144, 16.187], [6.48, 4.789, 14.09], [4.318, 6.124, 1.225], [4.325, 7.849, 3.227], [6.481, 9.409, 3.228], [6.495, 10.835, 1.008], [4.32, 6.32, 5.389], [4.318, 7.825, 7.561], [6.48, 9.348, 7.57], [6.475, 10.878, 5.416], [4.319, 6.289, 9.711], [4.326, 7.833, 11.854], [6.481, 9.37, 11.874], [6.482, 10.892, 9.713], [4.313, 6.335, 14.02], [4.307, 7.705, 16.259], [6.483, 9.187, 16.077], [6.474, 10.881, 14.048], [0.215, -0.026, 18.524], [0.07, 1.516, 20.47], [1.98, 3.094, 20.445], [2.121, 4.414, 18.289], [0.016, 0.244, 22.618], [0.06, 1.466, 24.782], [2.141, 2.858, 24.723], [2.088, 4.277, 22.662], [0.001, 5.741, 18.218], [0.067, 7.328, 20.499], [2.157, 9.111, 20.237], [2.116, 10.593, 18.264], [0.201, 5.869, 22.833], [0.063, 7.359, 24.79], [1.962, 8.975, 24.832], [2.098, 10.625, 22.584], [4.113, -0.19, 18.304], [4.256, 1.516, 20.471], [6.662, 2.875, 20.2], [6.513, 4.409, 18.24], [4.305, 0.046, 22.813], [4.256, 1.481, 24.8], [6.491, 2.674, 24.859], [6.551, 4.288, 22.606], [4.313, 5.665, 18.213], [4.25, 7.321, 20.422], [6.474, 8.916, 20.467], [6.521, 10.651, 18.322], [4.125, 5.655, 22.609], [4.263, 7.379, 24.748], [6.678, 8.782, 24.675], [6.54, 10.653, 22.613], [0.186, 0.005, 26.799], [0.067, 1.484, 28.82], [1.969, 3.064, 28.863], [2.093, 4.328, 26.727], [0.004, 0.246, 30.995], [0.036, 1.457, 33.201], [2.145, 2.831, 33.1], [2.077, 4.268, 31.054], [-0.002, 5.717, 26.655], [0.066, 7.335, 28.923], [2.156, 9.146, 28.658], [2.095, 10.623, 26.69], [0.185, 5.858, 31.298], [0.033, 7.428, 33.23], [1.955, 8.979, 33.167], [2.09, 10.658, 30.968], [4.123, -0.168, 26.639], [4.258, 1.48, 28.879], [6.669, 2.861, 28.682], [6.541, 4.308, 26.708], [4.307, 0.027, 31.265], [4.283, 1.474, 33.267], [6.491, 2.677, 33.287], [6.546, 4.286, 31.042], [4.321, 5.511, 26.793], [4.247, 7.322, 28.898], [6.473, 8.948, 28.92], [6.528, 10.628, 26.741], [4.122, 5.637, 31.087], [4.301, 7.491, 33.148], [6.697, 8.924, 33.193], [6.545, 10.675, 31.063]]}, "run_times": ["r²SCAN+rVV10 relaxation of a strained layer in VASP, 2 runs (4 to 32 atoms): 118 to 3,331 s each on 16 vCPUs (AMD EPYC).", "r²SCAN and HSE06 levels of a strained layer in VASP, 2 runs (4 to 32 atoms): 167 to 646 s each on 16 vCPUs (AMD EPYC, Intel Xeon).", "r²SCAN levels of a strained layer, without and with spin–orbit coupling, in VASP, 2 runs (4 to 32 atoms): 142 to 627 s each on 16 vCPUs (AMD EPYC).", "r²SCAN relaxation of the superlattice in VASP (128 atoms): 1,698 s on 60 vCPUs (AMD EPYC)."]}